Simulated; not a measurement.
{"formula": "AgZnGaS3", "space_group": "Cm", "property": "point defect", "of": {"defect": "F on S's site", "site": ["S", "2a", 0.4986, 0, 0.6981]}, "method": {"name": "HSE06 supercell at one k-point, with the atoms held where r²SCAN left them after a search in PBEsol, and corrected for its size", "program": "VASP 6.6.1, with our DFT code for the band gap and the permittivities, and pydefect 0.10.1 for the correction"}, "notes": ["Only the nearest neighbours are listed, so longer bonds may be left out.", "The remaining notes are on the crystal's structure and ground state.", "r²SCAN puts Cu's and Ag's filled d levels too high, so such a compound's gap is typically 0.6 to 1.1 eV too narrow, and can close."], "values": {"host_band_gap_eV": 1.93, "stable_charges": [1, -1], "transition_levels": [{"charges": "+1/-1", "above_valence_band_eV": 1.7, "below_conduction_band_eV": 0.23}]}, "structure": {"cell": {"a": 12.933, "b": 3.798, "c": 5.666, "beta": 115.86}, "sites": [["Ag", "2a", 0, 0, 0], ["Zn", "2a", 0.3326, 0, 0.3155], ["Ga", "2a", 0.6638, 0, 0.6643], ["S", "2a", 0.1777, 0, 0.4378], ["S", "2a", 0.4986, 0, 0.6981], ["S", "2a", 0.8182, 0, 0.0662]], "relaxed_in": "r²SCAN", "starting_structure": "a calculated one, made by putting other elements into a structure from the Materials Project or the Crystallography Open Database and relaxing it with the learned potential PET-OMat"}, "ground_state": {"method": "r²SCAN", "program": "our DFT code", "energy_above_hull_meV_per_atom": 22, "magnetic_order": "none"}, "notes_on_the_results": {"notes": ["Charges from +1 to −1 were calculated, in a supercell of 48 atoms whose images lie 9.5 Å apart. There, at one mean-value k-point, away from Γ, VASP relaxed 13 defect structures with PBEsol, and then, with r²SCAN, the best at each charge that the defect held. A relaxation stops, often at its first step in the second functional, once it is predicted to gain under 4 meV more in the first or 8 meV in the second, and that gain is counted. One that runs out of steps may have up to 50 meV left. The size correction (after Kumagai and Oba) uses a static permittivity of 8.6 to 9.4 by axis. Of three sites it is on the one that is lowest at a charge of +1, by 0.62 and 0.63 eV in PBEsol. Its other charges were started only there, and on another site its levels may differ.", "VASP then ran HSE06 on four of the defect's structures and on the perfect cell, with the atoms held. Those are the states that were stable in r²SCAN or might become so, and the hybrid hasn't tested any other charge. The valence-band top is the perfect cell's highest level, moved by r²SCAN's step from its k-point to the true top, and the gap of 1.9 eV is HSE06's by our DFT code.", "As the Fermi level rises through the gap, the defect's charge goes from +1 to −1. (+1/−1) lies 1.70 eV above the valence-band top and 0.23 eV below the conduction-band bottom. It takes more than one electron at once (negative U), and there the charge 0 lies 0.20 eV higher by a hydrogen-like estimate.", "Counting from the valence-band top, the study from r²SCAN's energies, in the same gap, has (+1/−1) at 1.53 eV.", "At a charge of +1, it has 1 Ga at 1.88 Å and 1 Zn at 2.14 Å, where S had 1 Ga at 2.23 Å, 1 Zn at 2.29 Å and 2 Ag at 2.55 Å (of which 2 Ag are now 3.54 Å away), and lies 0.7 Å off the site. At a charge of −1, it has 1 Zn at 1.89 Å, 1 Ga at 2.29 Å and 1 Ag at 2.50 Å, where S had 1 Ga at 2.23 Å, 1 Zn at 2.29 Å and 2 Ag at 2.55 Å (of which 1 Ag is now 2.92 Å away), and lies 1.0 Å off the site, and one Ga atom has moved 0.8 Å towards the defect's site."], "on_the_method": {"known_error": "Twenty donors' levels were 0.13 eV from measured ones on average, but the eight deeper than 0.1 eV were 0.3 off and the worst 1.2."}}, "run_times": {"this_property": ["Our DFT code, r²SCAN single point (6 atoms, 64 k-points): 4 s on 4 vCPUs (AMD EPYC 9R45).", "Our DFT code, HSE06 single point with band energies (6 atoms, 135 k-points, bands at 1 k-point): 69 s on 16 vCPUs (Intel Xeon).", "Our DFT code, r²SCAN single point with band energies (6 atoms, 135 k-points, bands at 4 k-points): 13 s on 4 vCPUs (Intel Xeon).", "Our DFT code, r²SCAN DFPT Γ-point phonons, permittivity and Born charges with their ground state (6 atoms, 200 k-points, 1,372-point k-mesh for the density and further k-points of its own for the field's response): 49 s on 16 vCPUs (AMD EPYC).", "pydefect, finite-size charge corrections, 17 runs: 1 to 5 s each on 4 vCPUs (AMD EPYC), summing to 36 s.", "Its runs, timed or not, include those on the perfect crystal, and the semilocal search for the defect's structures."]}}